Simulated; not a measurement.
{"formula": "BaIn(BO3)F2", "space_group": "P6_3/m", "property": "band gap", "method": {"name": "HSE06, without phonons or spin–orbit coupling, but for the values that name the coupling", "program": "dft", "known_error": "In our tests on crystals other than halides to which it gave 4 to 6 eV, HSE06 missed 14 measured band gaps by 0.4 eV on average, nearly always too narrow, and 28 edges of absorption by as much, either way."}, "structure": {"cell": {"a": 5.022, "c": 9.76}, "sites": [["Ba", "2b", 0, 0, 0], ["In", "2c", "1/3", "2/3", 0.25], ["B", "2d", "2/3", "1/3", 0.25], ["O", "6h", 0.3673, 0.0962, 0.25], ["F", "4f", "1/3", "2/3", 0.0336]], "relaxed_in": "r²SCAN", "starting_structure": "a calculated one from the Open Quantum Materials Database"}, "values": {"band_gap_eV": 5.54, "gap_type": "indirect", "valence_top_at": "M", "conduction_bottom_at": "Γ", "least_direct_gap_eV": 6.03, "least_direct_gap_at": "Γ", "band_gap_with_spin_orbit_eV": 5.54}, "ground_state": {"method": "r²SCAN", "program": "dft", "energy_above_hull_meV_per_atom": 66, "band_gap_eV": 4.42, "magnetic_order": "none"}, "notes_on_the_results": {"notes": ["Spin–orbit coupling doesn't change the gap in r²SCAN on this structure, and so is taken not to change HSE06's."]}, "run_times": {"this_property": ["HSE06 single point with band energies (16 atoms, 32 k-points, bands at 3 k-points): 18 s on 16 vCPUs (AMD EPYC).", "r²SCAN+SOC single point with band energies (16 atoms, 75 k-points, with a search for the band edges over many further k-points): 10 s on 16 vCPUs (AMD EPYC).", "Together these used 7.5 vCPU-minutes.", "Of these, the runs added for a study of the band edges with spin–orbit coupling (methods run: r²SCAN+SOC) used 2.7 vCPU-minutes.", "A calculation may also rest on runs that weren't added for it."]}}